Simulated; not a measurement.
{"formula": "C14H14N2O2S2", "space_group": "P-1", "property": "electric field gradients and quadrupole couplings", "method": {"name": "r²SCAN+rVV10", "program": "dft", "known_error": "In our tests on 74 crystals, 83 quadrupole couplings of various elements lay typically 10% from the measured ones, and within 25% four times in five, though small ones can be far off."}, "notes": ["The gradients are for atoms at rest. Vzz is the tensor's principal value of largest size. A coupling is the size of eQVzz/h, for the isotope's tabulated quadrupole moment Q (Stone, IAEA, INDC(NDS)-0833, 2021). A site's number counts its element's sites in the structure's order.", "Our tests had no ²H, and no ¹⁴N in a molecule. Where water or a CH₃, NH₃ or NH₄ group turns, a measured coupling is an average, and can be far smaller.", "The remaining notes are on the crystal's structure and ground state.", "In a crystal of molecules, the gap in r²SCAN+rVV10 was typically 35 to 45% narrower than by G₀W₀ in our tests."], "caution": "Some of these results are doubtful; see the notes after them.", "structure": {"cell": {"a": 7.502, "b": 9.677, "c": 10.719, "alpha": 105.62, "beta": 104.47, "gamma": 99.51}, "sites": [["C", "2i", -0.0059, 0.4775, 0.3235], ["C", "2i", 0.0084, 0.2385, 0.9353], ["C", "2i", 0.0407, 0.2401, 0.5544], ["C", "2i", 0.076, 0.0346, 0.7836], ["C", "2i", 0.0831, 0.0615, 0.2154], ["C", "2i", 0.1209, 0.1845, 0.8587], ["C", "2i", 0.134, 0.741, 0.43], ["C", "2i", 0.1506, 0.8587, 0.0646], ["C", "2i", 0.1499, 0.5979, 0.3714], ["C", "2i", 0.1799, 0.4997, 0.6634], ["C", "2i", 0.1985, 0.359, 0.6008], ["C", "2i", 0.1969, 1.0083, 0.139], ["C", "2i", 0.3003, 0.8702, 0.4702], ["C", "2i", 0.3578, 0.7024, 0.9969], ["H", "2i", 0.0074, 0.3672, 0.2774], ["H", "2i", 0.054, 0.13, 0.5061], ["H", "2i", 0.0435, 0.3549, 0.9949], ["H", "2i", 0.1654, 0.9928, 0.7248], ["H", "2i", 0.1218, 0.178, 0.2752], ["H", "2i", 0.244, 0.2595, 0.8568], ["H", "2i", 0.2763, 0.852, 0.9095], ["H", "2i", 0.2856, 0.5798, 0.3627], ["H", "2i", 0.2845, 0.9692, 0.5402], ["H", "2i", 0.334, 0.344, 0.5891], ["H", "2i", 0.3214, 0.0816, 0.1376], ["H", "2i", 0.3151, 0.8953, 0.3791], ["H", "2i", 0.4321, 0.8456, 0.5187], ["H", "2i", 0.4851, 0.4266, 0.0854], ["O", "2i", 0.3276, 0.7846, 0.7368], ["O", "2i", 0.4663, 0.3879, 0.3113], ["N", "2i", 0.2647, 0.8068, 0.9834], ["N", "2i", 0.4509, 0.658, 0.9026], ["S", "2i", 0.3752, 0.6316, 0.1246], ["S", "2i", 0.3811, 0.6486, 0.7384]], "relaxed_in": "r²SCAN+rVV10", "starting_structure": "a measured one from the Crystallography Open Database"}, "values": {"sites": {"C1": {"Vzz_1e21_V_per_m2": 3.01, "asymmetry": 0.26}, "C2": {"Vzz_1e21_V_per_m2": 2.85, "asymmetry": 0.21}, "C3": {"Vzz_1e21_V_per_m2": 2.58, "asymmetry": 0.16}, "C4": {"Vzz_1e21_V_per_m2": 2.92, "asymmetry": 0.11}, "C5": {"Vzz_1e21_V_per_m2": 2.94, "asymmetry": 0.13}, "C6": {"Vzz_1e21_V_per_m2": 3.15, "asymmetry": 0.01}, "C7": {"Vzz_1e21_V_per_m2": 3.61, "asymmetry": 0.16}, "C8": {"Vzz_1e21_V_per_m2": -3.07, "asymmetry": 0.35}, "C9": {"Vzz_1e21_V_per_m2": 2.9, "asymmetry": 0.03}, "C10": {"Vzz_1e21_V_per_m2": -2.1, "asymmetry": 0.47}, "C11": {"Vzz_1e21_V_per_m2": 3.02, "asymmetry": 0.25}, "C12": {"Vzz_1e21_V_per_m2": 2.7, "asymmetry": 0.18}, "C13": {"Vzz_1e21_V_per_m2": 0.74, "asymmetry": 0.11}, "C14": {"Vzz_1e21_V_per_m2": 2.45, "asymmetry": 0.82}, "H1": {"Vzz_1e21_V_per_m2": 2.91, "asymmetry": 0.06, "isotope": "2H", "quadrupole_coupling_size_MHz": 0.201, "highest_NQR_line_MHz": 0.154}, "H2": {"Vzz_1e21_V_per_m2": 2.88, "asymmetry": 0.07, "isotope": "2H", "quadrupole_coupling_size_MHz": 0.199, "highest_NQR_line_MHz": 0.153}, "H3": {"Vzz_1e21_V_per_m2": 2.84, "asymmetry": 0.07, "isotope": "2H", "quadrupole_coupling_size_MHz": 0.196, "highest_NQR_line_MHz": 0.15}, "H4": {"Vzz_1e21_V_per_m2": 2.88, "asymmetry": 0.05, "isotope": "2H", "quadrupole_coupling_size_MHz": 0.199, "highest_NQR_line_MHz": 0.152}, "H5": {"Vzz_1e21_V_per_m2": 2.9, "asymmetry": 0.05, "isotope": "2H", "quadrupole_coupling_size_MHz": 0.2, "highest_NQR_line_MHz": 0.152}, "H6": {"Vzz_1e21_V_per_m2": 2.82, "asymmetry": 0.05, "isotope": "2H", "quadrupole_coupling_size_MHz": 0.195, "highest_NQR_line_MHz": 0.149}, "H7": {"Vzz_1e21_V_per_m2": 3.28, "asymmetry": 0.19, "isotope": "2H", "quadrupole_coupling_size_MHz": 0.227, "highest_NQR_line_MHz": 0.181}, "H8": {"Vzz_1e21_V_per_m2": 2.85, "asymmetry": 0.07, "isotope": "2H", "quadrupole_coupling_size_MHz": 0.197, "highest_NQR_line_MHz": 0.151}, "H9": {"Vzz_1e21_V_per_m2": 2.84, "asymmetry": 0.04, "isotope": "2H", "quadrupole_coupling_size_MHz": 0.196, "highest_NQR_line_MHz": 0.149}, "H10": {"Vzz_1e21_V_per_m2": 2.88, "asymmetry": 0.06, "isotope": "2H", "quadrupole_coupling_size_MHz": 0.199, "highest_NQR_line_MHz": 0.152}, "H11": {"Vzz_1e21_V_per_m2": 2.91, "asymmetry": 0.08, "isotope": "2H", "quadrupole_coupling_size_MHz": 0.201, "highest_NQR_line_MHz": 0.155}, "H12": {"Vzz_1e21_V_per_m2": 2.74, "asymmetry": 0.03, "isotope": "2H", "quadrupole_coupling_size_MHz": 0.189, "highest_NQR_line_MHz": 0.143}, "H13": {"Vzz_1e21_V_per_m2": 2.81, "asymmetry": 0.04, "isotope": "2H", "quadrupole_coupling_size_MHz": 0.194, "highest_NQR_line_MHz": 0.148}, "H14": {"Vzz_1e21_V_per_m2": 2.7, "asymmetry": 0.22, "isotope": "2H", "quadrupole_coupling_size_MHz": 0.187, "highest_NQR_line_MHz": 0.15}, "O1": {"Vzz_1e21_V_per_m2": 11.7, "asymmetry": 0.22, "isotope": "17O", "quadrupole_coupling_size_MHz": 7.23, "highest_NQR_line_MHz": 2.15}, "O2": {"Vzz_1e21_V_per_m2": 11.5, "asymmetry": 0.21, "isotope": "17O", "quadrupole_coupling_size_MHz": 7.11, "highest_NQR_line_MHz": 2.11}, "N1": {"Vzz_1e21_V_per_m2": -7.62, "asymmetry": 0.31, "Vzz_axis": "at 89° to the line to its nearest atom, an H", "isotope": "14N", "quadrupole_coupling_size_MHz": 3.77, "highest_NQR_line_MHz": 3.11}, "N2": {"Vzz_1e21_V_per_m2": -8.47, "asymmetry": 0.51, "Vzz_axis": "at 74° to the line to its nearest atom, an H", "isotope": "14N", "quadrupole_coupling_size_MHz": 4.19, "highest_NQR_line_MHz": 3.68}, "S1": {"Vzz_1e21_V_per_m2": 20.1, "asymmetry": 0.78, "isotope": "33S", "quadrupole_coupling_size_MHz": 33.8, "highest_NQR_line_MHz": 18.5}, "S2": {"Vzz_1e21_V_per_m2": 6.24, "asymmetry": 0.21, "isotope": "33S", "quadrupole_coupling_size_MHz": 10.5, "highest_NQR_line_MHz": 5.27}}}, "ground_state": {"method": "r²SCAN+rVV10", "program": "dft", "energy_above_hull_meV_per_atom": 210, "magnetic_order": "none"}, "notes_on_the_results": {"notes": ["By Löwdin's projections, N1's p orbital along the axis of Vzz holds 1.59 electrons, and the two across it 1.24 each on average; N2's p orbital along the axis of Vzz holds 1.67 electrons, and the two across it 1.26 each on average. These counts move charge from anions to cations, so they compare only between sites with like neighbours, and to about 0.03 electron. In our tests such counts followed large changes of a gradient, but not always those of about 10%.", "Where the asymmetry is near 1, Vzz's sign and axis say little.", "The remaining notes are on the crystal's structure and ground state.", "Its volume ends 8% smaller than in the measured structure from which it began. The calculation leaves out thermal and zero-point expansion."]}, "run_times": {"this_property": ["r²SCAN+rVV10 single point with electric field gradients (68 atoms, 60 k-points): 35 s on 16 vCPUs (Intel Xeon).", "r²SCAN+rVV10 single point (68 atoms, 60 k-points): 79 s on 16 vCPUs (Intel Xeon).", "Together these used 30 vCPU-minutes."]}}